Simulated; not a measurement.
{"formula": "CuCoO3", "space_group": "R-3", "property": "magnetic ground state among collinear orders", "method": {"name": "r²SCAN+U (U = 2.3 eV on Co)", "program": "dft", "known_error": "On oxides and halides with a U in our tests, it told rightly whether a magnet has a net moment or is an antiferromagnet in 158 of 184, missed measured ordered moments by 0.3 μB on average, and gave an order to 10 of 11 that really have none. Its competing phases and elements may have used any of our builds. Put on one zero, their energies agreed within 0.13 meV per atom in nine of ten, but about one magnetic run in fifty ended in another state."}, "notes": ["The moments are spins alone, and a site's is that within a sphere whose radius is about 0.4 of its atom's shortest bond.", "r²SCAN binds monovalent Cu in oxides too weakly against divalent Cu and the metal, by about 0.1 eV for each Cu atom in our test against measurement. So it makes Cu₂O unstable against CuO and Cu, though the real one is stable."], "caution": "Some of these results are doubtful; see the notes after them.", "structure": {"cell": {"a": 4.849, "c": 13.229}, "sites": [["Cu", "6c", 0, 0, 0.1468], ["Co", "6c", 0, 0, 0.3441], ["O", "18f", 0.0096, 0.3091, 0.253]], "relaxed_in": "r²SCAN+U (U = 2.3 eV on Co)", "starting_structure": "a calculated one from the Alexandria database"}, "values": {"magnetic_order": "antiferromagnetic", "kind_of_order_is_decided_in_this_method": true, "net_moment_μB_per_formula_unit": 0.0, "site_moments_μB": {"Cu": [0.92, -0.92], "Co": [0.08, -0.08]}, "list_of_orders": [{"order": "the ground state's order (spins opposed in all of the Cu–Cu pairs at 2.85 Å and all at 3.88 Å)", "energy_meV_per_magnetic_atom": -47}, {"order": "spins opposed in none of the Cu–Cu pairs at 2.85 Å and all at 3.88 Å", "energy_meV_per_magnetic_atom": -17.1}, {"order": "spins opposed in 2/3 of the Cu–Cu pairs at 2.85 Å and all at 3.88 Å", "energy_meV_per_magnetic_atom": -3.5}, {"order": "parallel spins", "energy_meV_per_magnetic_atom": 0}]}, "ground_state": {"method": "r²SCAN+U", "program": "dft", "energy_above_hull_meV_per_atom": 40}, "notes_on_the_results": {"notes": ["By their coarse meshes of k-points, the list's energies can be several meV off.", "The crystal's relaxation began in space group C2/m with 10 atoms in the primitive cell, and didn't keep that symmetry, though it ended within 0.03 Å of some that it had lacked.", "One compound that might be among its lowest competing phases, Cu₅Co₁₉O₃₂ (structure by analogy, space group R3m, with 56 atoms in its primitive cell), went uncalculated, so the energy above the hull may be too low.", "Spins are opposed in all of the Cu–Cu pairs at 2.85 Å and in all at 3.88 Å. The spins form alternating (1 0 −2) layers, 1.5 to 2.1 Å apart.", "This is the lowest state found from 41 collinear starts. The list's distances and energies, per Cu, are from rougher runs with fewer k-points, on one structure close to the final one. With the two compared states relaxed and with the full k-points, this state lies 44 meV per Cu below parallel spins. The list leaves out further states, from +3.9 up.", "Parallel spins gain 567 meV per Cu by a distortion that changes the crystal's symmetry, to which an opposed order led, and the comparison allows for that.", "The crystal has moments on Cu, which has no U, and in our tests on such compounds the gap in r²SCAN+U was typically a third of HSE06's."]}}